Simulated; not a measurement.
{"step": "Mo(C6H6)2* → Mo(C6H6)* + C6H6*", "covered_by": "Cl*, 10 in the cell, or 6.1 a nm²", "abbreviations": {"C6H6": "benzene, C6H6"}, "face": "tetragonal MoSi₂(112)", "about": "Part of a network of reactions for the thermal atomic layer deposition of MoSi2 on itself. The slab was cut from the crystal at rev-vdW-DF2's lattice (a = 3.215, c = 7.867 Å), and is 8.3 Å thick, with its lowest 57% of atoms held and Si outermost. In rev-vdW-DF2 it had the lowest surface energy of 19 endings of 9 low-index faces that aren't polar, each in its smallest cell, at chemical potentials midway between those of the film's equilibria with its two neighbouring solids. In rev-vdW-DF2's tests of this slab with Cl, CO and an adatom, a finer k-mesh than the energies' moved an energy of adsorption by up to 0.02 eV (1.8%), a wider cell (where the site was the same) by 0.03 eV (2.3%), and more held layers by 0.09 eV (7.4%), where the percentages are of those energies' mean size. Its outer atoms shift off their symmetric places, in patterns that lie within 0.02 eV a cell of one another. The film is taken to be this form of the crystal, though it may grow in another, or be amorphous.", "method": "Plane-wave PAW DFT in our DFT code. rev-vdW-DF2 made the structures and vibrations, from starts that learned potentials proposed, and r²SCAN+rVV10, optB88-vdW and RPBE are single points on those structures. optB88-vdW is close kin to rev-vdW-DF2, so their agreement shows little. RPBE has no dispersion, so it binds large fragments too weakly, to the slab and to each other. A star marks what is adsorbed. Energies are electronic, with no zero-point energy unless they say so. PET-MAD ran with D3 dispersion. The slab is Mo32Si80, with its lowest 64 atoms held, in a cell of 1.65 nm² by 30 Å, with a dipole correction. Its k-mesh is 2×2 shifted for structures and 2×2 shifted for energies, which are extrapolated from a Gaussian smearing of 0.2 eV. Each energy had a search for lower electronic states. rev-vdW-DF2's also tested for a magnet, and the other methods have spin only where it found one. In a bond or a structure the slab's atoms are marked (s) and the layer's (l), and z is from the slab's highest atom under the layer alone. Atoms count as bonded within 1.22 times the sum of their covalent radii plus 0.1 Å, and hollows of different stacking aren't told apart. Wavenumbers are with the slab held still, so by the reduced mass the stretch of a bond to one of its atoms is too low, by up to about half where that atom is much the lighter. The layer is held still too, so the stretch of a heavy atom's bond to one of its light atoms can be several times too low. The layer's copies are spectators, and whatever the equation names is added to them. Every structure has that same count, which stay whole on the slab but are arranged anew, and its energy is taken against the layer alone, as its own search arranged it, which needn't be the lowest way. What is added can squeeze the spectators into the rest of a small cell, which can cost more than on a wide face at this coverage. Only a metal atom that is added, bare or in a complex, may bond to spectators, and not if one of its ligands is their like. Any other bond to one counts as another species, and so as another step. Whether such a layer would form, or last at a process's temperature, isn't tested here. Each reactant and product is at its lowest found, in a cell of its own with the whole layer. But Mo(C6H6)2* was sought by landing the free molecule, so a lower form may lie behind a barrier. A path may pass through such a form, and the values still count from the given one.", "the_layer_alone_in_rev-vdW-DF2": {"copies_by_their_bonds": {"Cl to 1 Si": 8, "Cl to 1 Mo and 1 Si": 2}, "it_rebuilds_the_face": "It moves atoms of the slab by up to about 1.4 Å."}, "search": "The learned potential PET-MAD began 32 scans, tried tops in 80 further arrangements of the spectators, and refined the lowest. DFT tried 4 of its lowest paths, and a lower one may exist. Moves between sites, of the spectators too, are taken to be faster than the step.", "known_errors": ["Against 15 barriers of small molecules on Ru, Rh, Ir and NiAl, derived from measurements (three are those of functionals that match molecular beams, one of them RPBE), the mean absolute error was 0.41 eV (46% of the mean size) in rev-vdW-DF2, 0.50 (55%) in r²SCAN+rVV10, 0.35 (39%) in optB88-vdW and 0.16 (18%) in RPBE. On average rev-vdW-DF2 put the 7 from the gas 0.56 eV (77%) too low, the 5 splittings on the surface 0.29 eV (31%) too low and the 3 recombinations 0.28 eV (22%) too high. In rev-vdW-DF2, 29 differences between them of over 0.2 eV (0.87 on average) were 58% off, and 86% had the right sign. So rev-vdW-DF2 missed our pass mark (0.2 eV and 25%, with differences under 50% off and 85% right in sign). RPBE met it. Trends between faces are barely tested. No measured case had a halogen, a precursor or a large ligand, or was on Mo or a silicide.", "In all 26 whole reactions that were checked against tabulated enthalpies (of metal halides, carbonyls and RuO₄), all four methods put the way from the gaseous precursor to the film too far uphill, by a mean 1.6 to 1.9 eV a molecule (47% to 57% of the mean size). Their spread doesn't show this error, and how it's shared among the steps is unknown.", "That check is of clean faces. Among spectators only two values were checked, water's binding among O on Ru and CO's barrier to burning among O on Rh (with 0.44 of a layer, against the measured 0.5), and the mean absolute error was 0.18 eV (20% of the mean size) in rev-vdW-DF2, 0.33 (37%) in r²SCAN+rVV10, 0.18 (21%) in optB88-vdW and 0.27 (30%) in RPBE. These are too few for a pass.", "A lower arrangement may exist. A fragment that is no step's reactant has seldom had such a start.", "Of 161 random states and tops on covered faces, a search twice as long from another seed found one lower by over 0.1 eV for 29 (18%), by 1.12 eV at most, and only a higher one for 25. It found one for 1 of the 2 that had none.", "In 14 random cases with no spin in the narrower cells, VASP's r²SCAN+rVV10 gave the saddles' heights over their two ends within 0.008 eV of this program's on average (1.0% of their mean size), and 0.04 eV at worst."], "outcome": "On the lowest proposed path DFT couldn't converge this step's saddle, so the barrier is only an estimate, which may be too high or too low. The top is no stationary point: DFT relaxed it with its reacting coordinates held where PET-MAD's path was highest, and with springs on any other bond within the adsorbate that was about to part. Its distances from the slab were held too, as a first relaxation slid away from that point or was otherwise unsound. ", "in_rev-vdW-DF2": {"apart": {"Mo(C6H6)2*": "it lies clear of the slab"}, "at_the_top": {"bonds_to_the_slab_Å": {"C8–Si(s)": [2.15]}, "own_bonds_Å": {"C2–C4": 1.39, "C4–C6": 1.4, "C6–C8": 1.42, "C8–C10": 1.43, "C2–C12": 1.41, "C10–C12": 1.38, "Mo1–C14": 2.2, "Mo1–C16": 2.22, "C14–C16": 1.43, "Mo1–C18": 2.23, "C16–C18": 1.42, "Mo1–C20": 2.2, "C18–C20": 1.43, "Mo1–C22": 2.18, "C20–C22": 1.43, "Mo1–C24": 2.19, "C14–C24": 1.43, "C22–C24": 1.44}, "bader_charge_e": 0.66, "bader_charges_e": {"Mo1": 1.14, "C2": -0.0, "C4": 0.0, "C6": -0.03, "C8": -0.35, "C10": -0.03, "C12": 0.0, "C14": -0.13, "C16": -0.14, "C18": -0.13, "C20": -0.14, "C22": -0.13, "C24": -0.13}, "work_function_eV": {"the_layer_alone": 5.62, "with_it": 4.38}, "moment_of_the_cell_μB": 0.82, "wavenumbers_cm-1": "30i 64 66 78 85 90 93 100 117 123 152 207 365 375 387 394 398 434 441 579 585 589 598 607 650 717 792 798 805 817 839 855 868 889 915 949 958 966 980 983 983 990 992 1017 1037 1108 1111 1114 1119 1160 1172 1294 1314 1346 1388 1396 1399 1429 1443 1443 1452 1532 1568 2654 3088 3093 3094 3100 3103 3103 3108 3110 3118 3118 3125", "to_the_nearest_spectators_Å": ["Mo1–Cl(l) 2.51", "Mo1–Cl(l) 2.71", "H11–Cl(l) 2.45", "H17–Cl(l) 2.67"]}}, "notes": ["The clean face's top is no saddle."], "doubts": ["Some of these results are doubtful; see the notes after them."], "notes_on_the_results": {"doubts": ["Mo(C6H6)2*, with the layer, moves an atom of the slab by about 1.35 Å, so it doesn't simply lie on the face as that was cut.", "Mo(C6H6)2* has no bond to the surface, but a Bader charge of +0.63 e in rev-vdW-DF2. The energy of such a transfer of charge depends on the cell's area, and these functionals tend to overstate it.", "The top, with the layer, moves an atom of the slab by about 1.34 Å, so it doesn't simply lie on the face as that was cut."]}, "run_times": ["a search for a fragment's layers with the learned potential PET-MAD (136 atoms): 4,446 s on 16 vCPUs (AMD EPYC).", "anneals by molecular dynamics, and relaxations with a learned potential, and not DFT (122 atoms): 77 s on one shared H100.", "relaxations with a learned potential, and not DFT (122 atoms): 1 s on one shared H100.", "rev-vdW-DF2 relaxation of a slab in our DFT code, 5 runs (122 atoms): 97 to 152 s each on 16 vCPUs (AMD EPYC).", "rev-vdW-DF2 single point on a slab in our DFT code, with a search for lower electronic states, 4 runs (122 to 147 atoms): 43 to 366 s each on 16 vCPUs (AMD EPYC, Intel Xeon).", "a search for a fragment's poses with the learned potential PET-MAD (137 atoms): 1,403 s on 16 vCPUs (AMD EPYC).", "a search for a step's saddles with the learned potential PET-MAD, 2 runs (137 to 147 atoms): 4,757 to 6,941 s each on 16 vCPUs (AMD EPYC).", "a search for a fragment's poses among spectators with the learned potential PET-MAD (147 atoms): 891 s on 16 vCPUs (Intel Xeon).", "rev-vdW-DF2 search for a saddle and its ends in our DFT code, with the learned potential PET-MAD choosing the steps (147 atoms): 16,273 s on 16 vCPUs (Intel Xeon).", "r²SCAN+rVV10 single point on a slab in our DFT code, with a search for lower electronic states, 2 runs (122 to 147 atoms): 165 to 289 s each on 16 vCPUs (AMD EPYC).", "optB88-vdW single point on a slab in our DFT code, with a search for lower electronic states, 2 runs (122 to 147 atoms): 45 to 395 s each on 16 vCPUs (AMD EPYC, Intel Xeon).", "RPBE single point on a slab in our DFT code, with a search for lower electronic states, 2 runs (122 to 147 atoms): 34 to 134 s each on 16 vCPUs (AMD EPYC).", "rev-vdW-DF2 relaxation of a held top in our DFT code, with the learned potential PET-MAD choosing the steps (147 atoms): 341 s on 16 vCPUs (Intel Xeon).", "rev-vdW-DF2 force constants of an adsorbate by finite differences in our DFT code, 5 runs (147 atoms): 1,276 to 2,204 s each on 16 vCPUs (AMD EPYC, Intel Xeon)."]}